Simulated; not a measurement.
{"formula": "MnGeO3", "space_group": "C2/c", "property": "band gap", "method": {"name": "HSE06, without phonons or spin–orbit coupling", "program": "dft", "known_error": "In our tests on eight chalcogenides of divalent manganese, HSE06 missed the measured gap by 0.3 eV on average, and was about 1 eV too narrow in the one oxide."}, "notes": ["Excitations within a partly filled d shell can absorb light far below this gap.", "Coordinates of k are in the reciprocal axes of the conventional cell.", "The remaining notes are on the crystal's structure and ground state.", "r²SCAN+U can choose the wrong magnetic order, or give one to a crystal that really has none."], "values": {"band_gap_eV": 2.61, "gap_type": "indirect", "valence_top_at": "zone-boundary point k = (1, 0, −0.5)", "conduction_bottom_at": "Γ", "least_direct_gap_eV": 2.85, "least_direct_gap_at": "Γ", "sizes_of_the_largest_moments_within_atomic_spheres_μB": {"Mn": 4.24}}, "measured": ["Measured: ordered moment 4.29 μB (for Mn, 4 K, neutron powder diffraction)."], "structure": {"cell": {"a": 9.942, "b": 9.283, "c": 5.272, "beta": 101.61}, "sites": [["Mn", "4e", 0, 0.0955, 0.25], ["Mn", "4e", 0, 0.7239, 0.25], ["Ge", "8f", 0.2018, 0.4082, 0.2823], ["O", "8f", 0.1194, 0.0918, 0.6421], ["O", "8f", 0.1198, 0.2617, 0.1233], ["O", "8f", 0.1434, 0.4376, 0.5807]], "relaxed_in": "r²SCAN+U (U = 1.7 eV on Mn)", "starting_structure": "a calculated one from the Materials Project"}, "ground_state": {"method": "r²SCAN+U", "program": "dft", "energy_above_hull_meV_per_atom": 0, "band_gap_eV": 1.64, "magnetic_order": "antiferromagnetic"}, "run_times": {"this_property": ["HSE06 single point with band energies (20 atoms, 36 k-points, bands at 1 k-point, spin-polarised): 59 s on 16 vCPUs (AMD EPYC)."]}}